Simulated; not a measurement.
{"formula": "YPd4In", "space_group": "F-43m", "property": "orbital make-up of the electronic states", "method": {"name": "r²SCAN, with Löwdin's projections of the states", "program": "our DFT code", "known_error": "In our tests on 61 crystals, our DFT code and VASP agreed within 0.05 eV on a centre and 1 point on a share nine times in ten, but another choice of orbitals often changes a share by 10 to 60% of itself, and typically moves a centre by 0.1 eV, or by 0.3 for an early metal's d and 0.7 for a metal's p."}, "notes": ["Our DFT code projects the states on free atoms' orbitals, made orthogonal by Löwdin's method, and our own script averages over energy, so counts and shares are approximate.", "A shell's centre is the mean energy of the middle 80% of its filled states, over all its element's atoms, and its marks are the means around their 10% and 90% points. Its count includes its share of the bonds, so a formally empty shell has one too.", "Energies are from the Fermi level, and states are counted down to −12 eV, or −17 for Y 4d, In 5s and In 5p. A shell may have gaps between its marks, so its centre is a mean and needn't be a level. Weight in a distant band can pull a mark far out, and the centre too.", "Densities of states are of both spins, and are converged to about 5%, except beside narrow peaks and in dips. Those at the Fermi level are averaged over about 0.1 eV, so beside a steep edge they take in its tail.", "The rest of the states lies in shells that aren't named, such as most elements' outer s, or in no orbital, as between the atoms. Most metals' empty p shells aren't projected on, so their neighbours' counts and shares take in part of that weight.", "The d shell of Y is wide enough to take in part of the neighbours' states, so its weight in the filled states and at the Fermi level can be too high.", "These states are calculated without spin–orbit coupling, which would split In 5p."], "values": {"filled_shells": {"Y 4d": {"electrons_per_atom": 2.0, "centre_eV": -2.85, "lower_mark_eV": -5.6, "upper_mark_eV": -0.8}, "Pd 4d": {"electrons_per_atom": 9.3, "centre_eV": -3.06, "lower_mark_eV": -4.8, "upper_mark_eV": -1.3}, "In 5s": {"electrons_per_atom": 1.2, "centre_eV": -5.75, "lower_mark_eV": -7.5, "upper_mark_eV": -1.1}, "In 5p": {"electrons_per_atom": 1.9, "centre_eV": -3.48, "lower_mark_eV": -5.2, "upper_mark_eV": -0.8}}, "states_at_the_fermi_level_per_eV_per_atom": 0.48, "mean_states_per_eV_per_atom_in_ranges_from_the_fermi_level": {"−1.5 to 0 eV": 0.72, "−0.3 to 0 eV": 0.45, "0 to 0.3 eV": 0.5, "0 to 1.5 eV": 0.45}, "shares_at_the_fermi_level_percent": {"Pd 4d": 50, "In 5p": 18, "Y 4d": 13, "In 5s": 2, "the rest": 18}, "states_at_the_fermi_level_per_eV_per_atom_of_its_element": {"Y 4d": 0.36, "Pd 4d": 0.36, "In 5s": 0.053, "In 5p": 0.52}}, "structure": {"cell": {"a": 7.55}, "sites": [["Y", "4a", 0, 0, 0], ["Pd", "16e", 0.6245, 0.6245, 0.6245], ["In", "4c", 0.25, 0.25, 0.25]], "relaxed_in": "r²SCAN", "starting_structure": "a calculated one from the Alexandria database"}, "ground_state": {"method": "r²SCAN", "program": "our DFT code", "energy_above_hull_meV_per_atom": 96, "magnetic_order": "none"}, "notes_on_the_results": {"notes": ["Within 1.5 eV of the Fermi level the density of states, per eV and atom and averaged over about 0.1 eV, is highest (1.38) at the lower end of that range. Within 1.5 eV of the Fermi level it is lowest (0.029) at +1.30 eV."]}, "run_times": {"this_property": ["Our DFT code, r²SCAN single point with density of states (6 atoms, 8×8×8 k-mesh, 15×15×15 k-mesh for the density of states): 39 s on 4 vCPUs (Intel Xeon)."]}}